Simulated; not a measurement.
{"formula": "Ra3Ta2O8", "space_group": "R-3m", "property": "relaxed structure and formation energy", "method": {"name": "r²SCAN", "program": "dft", "known_error": "On oxides and halides in our tests, it missed measured formation enthalpies by 0.07 eV per atom and volumes by 1% on average."}, "notes": ["A learned potential took the relaxation's first steps, and DFT finished it. No distortion of lower symmetry was looked for, except any that an order of spins or orbitals brings, so the crystal may be unstable against one.", "The values with spin–orbit coupling rest on a further run, with no atom moved. All the others leave it out.", "The hull is built from a list of measured and predicted phases of these elements, in the same method. Most of those were relaxed by a learned potential and then loosely by DFT, which in a few left the potential's cell as it was.", "In our tests the cohesive energies of 22 transition metals missed by 0.4 eV per atom on average, and a compound carries its elements' errors in proportion.", "A label such as Ra1 counts that element's sites, in the structure's order.", "The formation energy is relative to bcc Ra, bcc Ta and O₂ molecules.", "Our list of phases has no other structure of this formula, so none was compared.", "Nearly all the compounds of Ra from which the hull is built are copies of like elements' compounds, so a missing competing phase is likelier than usual.", "Radium has no stable isotope, so this crystal is radioactive.", "In a wide-gap oxide of Ti, V, Nb, Ta, Mo or W, the gap in r²SCAN is typically 0 to 15% below the measured edge of absorption, by our tests."], "values": {"formation_energy_eV_per_atom": -3.168, "energy_above_hull_meV_per_atom": 22, "cohesive_energy_eV_per_atom": 6.48, "band_gap_eV": 4.89, "gap_is_direct": false, "least_direct_gap_eV": 5.01, "density_g_per_cm3": 8.04, "volume_Å3_per_atom": 18.55, "magnetic_order": "none", "formation_energy_with_spin_orbit_eV_per_atom": -3.165, "band_gap_with_spin_orbit_eV": 4.87, "least_direct_gap_with_spin_orbit_eV": 4.95, "dimensions_of_bonding": 3, "is_polar": false, "nearest_neighbours_Å": {"Ta–O": 1.84, "Ra–O": 2.67}, "neighbours": {"Ra1": "12 O (6 at 2.86 and 6 at 3.57 Å) [distorted RaO₁₂ icosahedron]", "Ra2": "10 O (1 at 2.67, 3 at 2.84 and 6 at 3.16 Å)", "Ta": "4 O (1 at 1.84 and 3 at 1.86 Å) [TaO₄ tetrahedron]", "O1": "1 Ta at 1.84 Å and 4 Ra (1 at 2.67 and 3 at 3.57 Å)", "O2": "1 Ta at 1.86 Å and 4 Ra (1 at 2.84, 1 at 2.86 and 2 at 3.16 Å)"}, "shortest_distances_of_other_pairs_Å": {"Ra–Ta": 3.8, "Ra–Ra": 3.86}, "lowest_mixture_of_other_formulas": [{"formula": "Ra5Ta4O15", "space_group": "P-3m1", "share_of_atoms": 0.615, "formation_energy_eV_per_atom": -3.222, "structure_is_by_analogy": true}, {"formula": "Ra4Ta2O9", "space_group": "P6_3/m", "share_of_atoms": 0.385, "formation_energy_eV_per_atom": -3.137, "structure_is_by_analogy": true}], "energy_above_that_mixture_meV_per_atom": 22}, "structure": {"cell": {"a": 6.17, "c": 21.941}, "sites": [["Ra", "3a", 0, 0, 0], ["Ra", "6c", 0, 0, 0.2007], ["Ta", "6c", 0, 0, 0.4062], ["O", "6c", 0, 0, 0.3223], ["O", "18h", 0.1637, 0.8363, 0.5656]], "relaxed_in": "r²SCAN", "before_relaxation": {"source": "a guess, made by putting other elements into another crystal's structure, with its cell estimated from like compounds, by learned potentials and a fit to DFT's volumes", "space_group": "R-3m", "cell": {"a": 6.192, "c": 22.077}, "sites": [["Ra", "3a", 0, 0, 0], ["Ra", "6c", 0, 0, 0.2033], ["Ta", "6c", 0, 0, 0.4069], ["O", "6c", 0, 0, 0.3236], ["O", "18h", 0.163, 0.837, 0.5654]]}}, "notes_on_the_results": {"notes": ["Through its 12 O, Ra1 shares faces with 8 Ra, and edges with 6 Ra and 6 Ta. Through its 10 O, Ra2 shares faces with 7 Ra, edges with 3 Ta, and corners with 6 Ra and 4 Ta. Through its 4 O, Ta shares edges with 6 Ra, and corners with 4 Ra.", "The relaxed crystal is itself among the listed phases, one built by analogy with a form of Ba₃Nb₂O₈.", "No moments survive from a start with parallel spins.", "The band gap is indirect, from the zone-boundary point k = (0, 0, 1.5) to Γ. The least direct gap lies at Γ. Here k is in the reciprocal axes of the conventional cell."]}, "run_times": {"relaxation_and_ground_state": ["The learned potential PET-MAD, first guess at the structure, which DFT may not use (13 atoms): 9 s on 4 vCPUs (AMD EPYC).", "r²SCAN single point, 3 runs (13 atoms): from 8 s (25 k-points) to 28 s (49 k-points, spin-polarised) on 4 vCPUs (Intel Xeon), summing to 63 s.", "r²SCAN relaxation (13 atoms, 49 k-points, 7 steps): 58 s on 4 vCPUs (Intel Xeon).", "r²SCAN single point with band energies, 3 runs (13 atoms, 50 k-points): from 15 s (bands at 7 k-points) to 31 s (bands at 48 k-points) on 4 vCPUs (Intel Xeon), summing to 67 s.", "r²SCAN+SOC single point with band energies (13 atoms, 25 k-points, bands at 10 k-points): 15 s on 16 vCPUs (AMD EPYC).", "Together these used 17 vCPU-minutes."]}}